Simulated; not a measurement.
{"formula": "Na4Ba2SrAs4", "space_group": "Immm", "property": "effective masses", "method": {"name": "r²SCAN+rVV10 without spin–orbit coupling or phonons, as the bare bands' conductivity masses, averaged over each edge's carriers at 300 K", "program": "The DFT code and BoltzTraP2 26.3.1"}, "notes": ["A carrier's mass is the harmonic mean over directions.", "The distance to the next band is the least at one k-point, among the states within 0.1 eV of the edge.", "Coordinates of k are in the reciprocal axes of the conventional cell."], "caution": "Some of these results are doubtful; see the notes after them.", "structure": {"cell": {"a": 4.932, "b": 7.426, "c": 15.993}, "sites": [["Na", "8l", 0, 0.2009, 0.1747], ["Ba", "4i", 0, 0, 0.3731], ["Sr", "2b", 0, 0.5, 0.5], ["As", "4g", 0, 0.3303, 0], ["As", "4j", 0.5, 0, 0.2031]], "relaxed_in": "r²SCAN+rVV10", "starting_structure": "a calculated one from the Open Quantum Materials Database"}, "values": {"electron_mass_mₑ": 0.5, "electron_masses_by_direction_mₑ": {"along b": 0.21, "along a": 1.0, "along c": 10}, "electron_density_of_states_mass_mₑ": 1.4, "effective_density_of_conduction_states_at_300_K_per_cm3": 4.1e+19, "conduction_bottom_at": "near k = (0, 0.47, 0)", "distance_to_the_next_conduction_band_eV": 0.9, "hole_mass_mₑ": 0.58, "hole_masses_by_direction_mₑ": {"along b": 0.31, "along a": 0.71, "along c": 2.1}, "hole_density_of_states_mass_mₑ": 0.78, "effective_density_of_valence_states_at_300_K_per_cm3": 1.7e+19, "valence_top_at": "zone-boundary point k = (0, 0, 1)", "distance_to_the_next_valence_band_eV": 0.08}, "ground_state": {"method": "r²SCAN+rVV10", "program": "dft", "energy_above_hull_meV_per_atom": 17, "magnetic_order": "none"}, "notes_on_the_results": {"notes": ["The gap of these bands, 0.39 eV, is well under HSE06's with spin–orbit coupling, 0.71, so a light band's mass is probably too light.", "The remaining notes are on the crystal's structure and ground state.", "In r²SCAN+rVV10, a gap as narrow as this crystal's is often half the real one, or less."], "on_the_method": {"known_error": "These bands' gap is far from HSE06's, which our tests don't cover, and a light band's mass can then be off by a factor of two or more."}}, "run_times": {"this_property": ["r²SCAN+rVV10 single point with band energies, 6 runs (11 atoms, 96 k-points): from 5 s (bands at 40 k-points) to 55 s (bands at 320 k-points) on 16 vCPUs, summing to 3.3 min.", "r²SCAN+rVV10 single point with band energies (11 atoms, 96 k-points, bands at 1 k-point): 16 s on 4 vCPUs (Intel Xeon).", "BoltzTraP2, band interpolation and Boltzmann transport (11 atoms, 4 bands, 701 irreducible k-points): 18 s on 4 vCPUs (Intel Xeon).", "Together these used 55 vCPU-minutes."]}}